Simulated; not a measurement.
{"formula": "BaGeSiS4", "space_group": "P2_1/m", "property": "point defect", "of": {"defect": "Pm on Ge's site"}, "method": {"name": "r²SCAN+rVV10 supercell at one k-point, searched from several starting structures in PBEsol, corrected for its size, and set against HSE06's band edges, with the 4f electrons of Pm held in the core, as many as Pm³⁺ has", "program": "VASP 6.6.1, with our DFT code for the band edges and the permittivity, and pydefect 0.10.1 for the correction", "known_error": "This sort of defect wasn't checked systematically, but donors' levels deeper than 0.1 eV were 0.4 eV from measured ones on average, and anion vacancies' 0.6 eV; any level at which the 4f shell of Pm gains or loses an electron is missing, and so is any charge that needs one; formation energies were 0.5 eV off for Schottky and Frenkel pairs, nearly all in halides, and a like calculation of neutral oxygen vacancies was 0.8 eV off."}, "notes": ["Charges from +1 to −1 were calculated, in a supercell of 56 atoms whose images lie 11.0 Å apart. There, at one k-point, VASP relaxed ten defect structures with PBEsol, and then, with r²SCAN+rVV10, the best at each charge that the defect held. A relaxation stops, often at its first step in the second functional, once it is predicted to gain under 4 meV more in the first or 8 meV in the second, and that gain is counted. One that runs out of steps may have up to 50 meV left. The size correction (after Kumagai and Oba) uses a static permittivity of 7.6 to 13.4 by axis.", "The 4f electrons of Pm are held in the core, so any band edge, level or trapping that they would bring is left out.", "The remaining notes are on the crystal's structure and ground state.", "The gap in r²SCAN+rVV10 is typically 20 to 30% too narrow, by our tests."], "caution": "Some of these results are doubtful; see the notes after them.", "structure": {"cell": {"a": 7.4, "b": 6.544, "c": 7.726, "beta": 108.05}, "sites": [["Ba", "2e", 0.0119, 0.25, 0.2468], ["Ge", "2e", 0.4877, 0.25, 0.2361], ["Si", "2e", 0.3089, 0.25, 0.7722], ["S", "2e", 0.0718, 0.25, 0.8645], ["S", "2e", 0.585, 0.25, 0.9694], ["S", "4f", 0.2857, 0.5049, 0.5933]], "relaxed_in": "r²SCAN+rVV10", "starting_structure": "a calculated one from the Alexandria database"}, "values": {"host_band_gap_eV": 3.4, "stable_charges": [1, 0, -1], "transition_levels": [{"charges": "+1/0", "above_valence_band_eV": 2.66, "below_conduction_band_eV": 0.74, "kind": "electron localised at the defect"}, {"charges": "0/-1", "above_valence_band_eV": null, "below_conduction_band_eV": null}], "formation_energy_with_fermi_level_at_valence_band_top_eV": {"+1": -0.22, "0": 2.44, "-1": 5.55}, "formation_energy_with_fermi_level_in_mid_gap_eV": 1.48, "growth_for_these_energies": {"favours_the_defect": "most", "chemical_potentials_from_elements_at_0_K_eV": {"Pm": -5.26, "Ge": 0.0}, "in_equilibrium_with": ["the phases into which the crystal would decompose, in its place", "elemental Ge", "solid Ba₂SiS₄ (structure by analogy)", "solid BaPm₂Si₂S₈ (structure by analogy)"]}, "unpaired_electrons_outside_4f_shells": {"+1": 0, "0": 1, "-1": 0}, "capture_of_a_carrier": {"charge_before": 0, "captures": "hole", "zero_phonon_line_eV": 2.66, "relaxation_energy_eV": 0.85, "mean_phonon_energy_meV": 32, "huang_rhys_factor": 26.9, "classical_barrier_to_nonradiative_capture_eV": 0.96, "emission_peak_if_radiative_eV": 1.81, "emission_width_at_300_K_eV": 0.52}}, "ground_state": {"method": "r²SCAN+rVV10", "program": "our DFT code", "energy_above_hull_meV_per_atom": 30, "magnetic_order": "none"}, "notes_on_the_results": {"notes": ["Aligned by the mean electrostatic potential, HSE06's valence-band top lies 0.39 eV below r²SCAN+rVV10's, and its conduction-band bottom 0.25 eV above r²SCAN+rVV10's, whose gap is 2.76 eV with the supercell's settings. Unless it is said below, a deep level stays put while those edges move, so its depth changes by that edge's shift.", "At the level (+1/0) the electron is localised on a single Pm (one with 8 S neighbours). Its energy is taken from the orbital that it fills, in the distorted cell with that orbital empty, since r²SCAN would spread it out, and moves with the conduction-band bottom from r²SCAN to HSE06. The level (0/−1) isn't settled, since if the localised electron comes out too deep, it comes out too near the conduction band. The crossing (+1/−1) doesn't depend on that, and lies 2.88 eV above the valence-band top.", "At a charge of +1, it has 6 S at 2.73 to 3.28 Å and 1 Si at 3.31 Å, where Ge had 3 S at 2.39 Å and 1 Si at 3.41 Å. At a charge of −1, it has 1 Si at 2.72 Å and 6 S at 2.82 to 3.07 Å, where Ge had 3 S at 2.39 Å, and lies 0.6 Å off the site, and one S atom has moved 1.0 Å away from the defect's site. At a charge of 0 the defect has the localised electron. 51% of its orbital is on one Pm, with 23% in all on two S, 8% on one Si and 6% on one Ba nearby. The Pm's 8 bonds to S, of 2.73 to 3.63 Å, change by between −0.15 and +0.55 Å. The Pm moves 0.37 Å relative to those neighbours.", "These energies put the crystal 30 meV per atom above its competing phases, so the chemical potentials are those at which those phases coexist.", "At a charge of 0 the defect can capture a hole from the valence-band top, which frees 2.66 eV. The atoms then move, by 7.1 amu^½ Å in mass-weighted distance, and give 0.85 eV to phonons, so the emission peaks at 1.81 eV. Of that relaxation, 0.19 eV is the correction for the cell's size, mostly for the ions' polarisation beyond it. The motion and its forces are only those within the cell. By the forces that set off that motion, the phonons' mean energy is 32 meV, and so the Huang–Rhys factor is 27. That makes the band 0.39 eV wide at half its height in the cold, and 0.52 eV at 300 K. The two states' parabolas cross 0.96 eV up, which is the classical barrier to capture without light. Any error in HSE06's gap passes into these energies. Stiff modes rule the phonons' mean energy, so the Huang–Rhys factor is a lower bound. The hole is taken from its band's edge, though by this method it first traps itself in this crystal, by 0.30 eV, which would lower the zero-phonon line by as much. This isn't the light of a transition within Pm's own d or f shells, which wasn't calculated. In our tests in GaN, this method's emission peaks were 0.15 to 0.9 eV too low.", "By this method an electron also traps itself in the perfect crystal, by 0.25 eV, so no more than the rest of its depth binds it to the defect.", "These numbers aren't settled, and are only for information. Counted from the valence-band top, the runs put the level (0/−1) at 3.11 eV.", "With the Fermi level less than 0.22 eV above the valence-band top its energy is below zero, so it would form until it had pushed the Fermi level back.", "The charge 0 is stable by only 0.22 eV, which is within this method's error, so it may not be stable at all. Only the nearest neighbours are listed, so longer bonds may be left out. HSE06 often makes so wide a gap too narrow, by a few tenths of an eV or, in the widest, by over 2 eV, so levels may lie further from one edge or both than is given, and one just inside the true gap may be missed. The edges' error also passes into the formation energies of charged states, and of those with a shallow or localised carrier."]}, "run_times": {"this_property": ["Our DFT code, r²SCAN single point (14 atoms, 24 k-points): 8 s on 4 vCPUs (Intel Xeon).", "Our DFT code, r²SCAN single point (14 atoms, 120 k-points): 7 s on 16 vCPUs (Intel Xeon).", "Our DFT code, r²SCAN single point with band energies, 2 runs (14 atoms, 24 k-points): 7 s (bands at 40 k-points) and 20 s (bands at 85 k-points) on 16 vCPUs (Intel Xeon).", "Our DFT code, r²SCAN single point with band energies, 3 runs (14 atoms): from 15 s (24 k-points, bands at 20 k-points) to 22 s (24 k-points, bands at 36 k-points) on 4 vCPUs (Intel Xeon), summing to 54 s.", "Our DFT code, HSE06 single point with band energies (14 atoms, 24 k-points, bands at 4 k-points): 6.1 min on 16 vCPUs (Intel Xeon).", "Our DFT code, r²SCAN DFPT Γ-point phonons, permittivity and Born charges with their ground state (14 atoms, 40 k-points, 144-point k-mesh for the field's response in a reduced basis): 6.1 min on 16 vCPUs (Intel Xeon).", "pydefect, finite-size charge corrections, 13 runs: 2 to 4 s each on 4 vCPUs (Intel Xeon), summing to 34 s.", "Its runs, timed or not, include those on the perfect crystal, and any on an element, but not those behind its hull of competing phases."]}}